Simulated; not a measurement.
{"formula": "ZnMn3O7", "space_group": "R-3", "property": "effective masses", "method": {"name": "r²SCAN+U+rVV10 without spin–orbit coupling or phonons, as the bare bands' conductivity masses, averaged over each edge's carriers at 300 K", "program": "The DFT code and BoltzTraP2 26.3.1"}, "notes": ["A carrier's mass is the harmonic mean over directions.", "The distance to the next band is the least at one k-point, among the states within 0.1 eV of the edge.", "A density-of-states mass is that of one band with both spins which would hold as many carriers.", "The moments are held in their order, which a real crystal may have lost at 300 K. Another order, even of nearly the same energy, can halve or double a heavy mass.", "These masses can depend strongly on the U, and with the same U two codes differed by a quarter in one of our tests. Real carriers in such a crystal may hop as small polarons, which are left out.", "Coordinates of k are in the reciprocal axes of the conventional cell.", "The remaining notes are on the crystal's structure and ground state.", "A crystal with this formula and space group has been made, but this one began from another, predicted structure, and needn't have the same arrangement of atoms.", "In our tests on oxides, the gap in r²SCAN with a U missed measured ones by 0.5 eV on average, and was about as often too wide as too narrow.", "r²SCAN+U+rVV10 can choose the wrong magnetic order, or give one to a crystal that really has none."], "caution": "Some of these results are doubtful; see the notes after them.", "structure": {"cell": {"a": 7.547, "c": 14.066}, "sites": [["Zn", "6c", 0, 0, 0.1266], ["Mn", "18f", 0.0493, 0.2443, 0.6647], ["O", "6c", 0, 0, 0.2646], ["O", "18f", 0.0448, 0.2386, 0.4017], ["O", "18f", 0.0542, 0.2594, 0.9268]], "relaxed_in": "r²SCAN+U+rVV10 (U = 1.7 eV on Mn)", "starting_structure": "a calculated one from the Materials Project"}, "values": {"electron_mass_mₑ": 1.7, "electron_masses_by_direction_mₑ": {"in the ab plane": 1.5, "along c": 2.1}, "electron_density_of_states_mass_mₑ": 3.0, "effective_density_of_conduction_states_at_300_K_per_cm3": 1.3e+20, "conduction_bottom_at": "near k = (0.3, 0.1, 0.03)", "distance_to_the_next_conduction_band_of_its_spin_eV": 0.04, "distance_to_the_conduction_bottom_of_the_other_spin_eV": 0.59, "hole_mass_mₑ": 7.4, "hole_masses_by_direction_mₑ": {"in the ab plane": 8.7, "along c": 5.7}, "hole_density_of_states_mass_mₑ": 7.5, "effective_density_of_valence_states_at_300_K_per_cm3": 5.1e+20, "valence_top_at": "zone-boundary point k = (0, 0.5, 1)", "distance_to_the_next_valence_band_of_its_spin_eV": 0.01, "distance_to_the_valence_top_of_the_other_spin_eV": 0.3}, "ground_state": {"method": "r²SCAN+U+rVV10", "program": "dft", "energy_above_hull_meV_per_atom": 31, "magnetic_order": "ferromagnetic"}, "notes_on_the_results": {"notes": ["The remaining notes are on the crystal's structure and ground state.", "The crystal's relaxation moved far from the starting structure.", "The crystal's strongest bonds, judged by their lengths, formed layers before its relaxation, and now form a three-dimensional network."], "on_the_method": {"known_error": "We have no test on magnets or on bands as narrow as its holes', whose masses depend strongly on the functional and the U, and whose real carriers often hop as small polarons."}}, "run_times": {"this_property": ["r²SCAN+U+rVV10 single point with band energies, 8 runs (22 atoms, 162 k-points, spin-polarised): from 24 s (bands at 1 k-point) to 73 s (bands at 160 k-points) on 16 vCPUs, summing to 6.0 min.", "BoltzTraP2, band interpolation and Boltzmann transport (22 atoms, 12 bands, 574 irreducible k-points): 11 s on 4 vCPUs (AMD EPYC).", "Together these used 98 vCPU-minutes."]}}